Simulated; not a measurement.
{"formula": "AgAu4Zn5", "space_group": "P4/mmm", "property": "Bader charges", "method": {"name": "r²SCAN, with Bader's analysis of the density", "program": "our DFT code", "known_error": "In our tests on over 100 crystals, our DFT code's and VASP's mean charges of an element differed by 0.01 e in the median, and by about 0.3 e at most, in perchlorates, where our DFT code's match a calculation with all the electrons."}, "notes": ["Sites are numbered by element in the order of the structure's list, and are given only where an element's atoms differ by 0.05 e or more.", "A Bader charge is not an oxidation state: in a salt it's usually smaller, and in an alloy it also counts how the atoms share the space.", "Our own script averages the atoms' charges, and gives any maximum of the density on a bond between two like atoms of a non-metal or metalloid to those atoms.", "Electrons between the atoms, as in an electride, count as an atom's unless the density has a maximum there.", "The values leave out spin–orbit coupling."], "values": {"mean_charges_e": {"Ag": -0.24, "Au": -0.64, "Zn": 0.56}, "charges_of_unlike_sites_e": {"Zn1": 0.63, "Zn2": 0.48, "Zn3": 0.62}, "mean_basin_volumes_Å3": {"Ag": 17.7, "Au": 20.0, "Zn": 11.6}}, "structure": {"cell": {"a": 3.179, "c": 15.418}, "sites": [["Ag", "1a", 0, 0, 0], ["Au", "2g", 0, 0, 0.1989], ["Au", "2g", 0, 0, 0.3998], ["Zn", "1d", 0.5, 0.5, 0.5], ["Zn", "2h", 0.5, 0.5, 0.1012], ["Zn", "2h", 0.5, 0.5, 0.2996]], "relaxed_in": "r²SCAN", "starting_structure": "a calculated one from the Alexandria database"}, "ground_state": {"method": "r²SCAN", "program": "our DFT code", "energy_above_hull_meV_per_atom": 18, "magnetic_order": "none"}, "run_times": {"this_property": ["Our DFT code, r²SCAN single point with Bader charges (10 atoms, 576 k-points): 27 s on 4 vCPUs (AMD EPYC)."]}}